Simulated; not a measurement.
{"material": "amorphous SiO₂/largely crystalline HfO₂ with an oxide layer of 50% Ce and 50% Gd, at 10.9×10¹⁴ cations/cm²", "family": "thinner and thicker dipole layers between amorphous silica and largely crystalline hafnia", "design": {"dopant": "Ce", "codopant": "Gd", "share": 50, "cations": 12}, "added_cations_1e14_per_cm2": {"Ce": 5.44, "Gd": 5.44}, "method": "Learned potentials made this structure. NEP89 quenched the two films, and PET-MAD relaxed them, and then, with every mass set to 25 u, melted the middle of the stack at 5000 K, held it at 3200 K for 4.5 ps, cooled it to 1400 K in 9 ps and then to 100 K, and relaxed it. r²SCAN in VASP at 420 eV (PAW, Γ point, dipole correction) then relaxed it for up to 12 steps, towards 0.12 eV/Å. Atoms tagged 0 stayed where the potentials put them, and those tagged 2 moved as one body. A threshold shift is the vacuum step of a blank, which is the same stack with a layer of HfO₂, less this stack's. The learned potential is poor for open 4f shells, so it melted Y in place of Gd, and only the DFT relaxation tells the two apart. There Gd is trivalent, with its 4f electrons held in the core, so their levels are left out of the gap. Our DFT code has no PAW file of Eu, Gd or Yb with 4f in the core, so VASP calculated these cells. The undoped ones are our DFT code's. The blank's layer has as many cations as this one. What HSE06 adds to the blank is taken from a blank with eight. No cell was tested for whether bonds still join the silica to the hafnia.", "check_against_measurements": "At this dose the method failed its check. With La, Al and Y, mean shifts from the blank were 0.37 V off, where predicting no shift gives 0.29, though the three came out in the measured order. From the stack with no layer, which wasn't the check's zero, they were 0.20 V off. The measured values were interpolated or scaled from other doses, and the other elements and quantities are unchecked at this one. No measured shift was compared for Ce. Measured with Gd alone, in other stacks: about −0.35 V from a cap of unknown dose, though +0.11 V without the gate's silicon overlayer (Caraveo-Frescas et al., Applied Physics Letters, 2012).", "limits": "There is no silicon channel, gate metal or fixed charge, and the layer was put at the interface by hand. The potentials have no explicit long-range electrostatics. PET-MAD's energies favour large dipoles more than r²SCAN's do, so it probably exaggerates differences between layers. The slab's free faces can set its gap. The melt's height is fixed by an assumed volume for each oxide, which the added thickness mostly repeats.", "note": "This is one small glass. Its step scatters from glass to glass by 0.6 to 1.2 V, depending on the layer, so only the mean of many is a prediction. A state's shares are of its weight inside VASP's PAW spheres, and another division would give other shares.", "zero_of_the_shifts": "The blank only adds HfO₂ to HfO₂, which should shift nothing, yet its vacuum step lies 0.41 ± 0.05 V from that of the stack with no layer, for an unknown cause. So the zero of these shifts is unsure by about that much, and those from the blank were mostly more negative than the measured ones.", "threshold_shift_of_all_cells_V": {"mean": -0.702, "standard_error": 0.07, "cells": 125, "mean_from_the_stack_with_no_layer": -0.285}, "r2SCAN": {"vacuum_step_hafnia_less_silica_eV": -0.948, "slab_gap_eV": 1.674, "highest_filled_state_shares": {"O": 0.95, "Si": 0.0, "Hf": 0.05, "Ce": 0.0, "Gd": 0.0}, "lowest_empty_state_shares": {"O": 0.01, "Si": 0.0, "Hf": 0.0, "Ce": 0.99, "Gd": 0.0}, "threshold_shift_V": -0.601, "largest_force_left_eV_per_angstrom": 0.304, "dopants": {"Ce": {"effective_coordination_number": 5.37, "oxygen_bond_angstrom": 2.244, "share_of_its_oxygens_on_Si": 0.12, "share_of_its_oxygens_on_Hf": 0.54}, "Gd": {"effective_coordination_number": 5.51, "oxygen_bond_angstrom": 2.286, "share_of_its_oxygens_on_Si": 0.33, "share_of_its_oxygens_on_Hf": 0.4}}, "Si_O_Si_bridges": 43, "oxygens_on_one_Si": 10, "O_O_bonds": 0}, "structure_from_the_learned_potentials": {"cell_angstrom": [10.5, 10.5, 31.0], "elements": "O Si O Si O O O Si O O Si Si O O Si Si O Si O Si O O O O O O Si O O Si Si O Si O O O O O O O O O Si O Si Si Si Si O O O O O O O O Si Si O O O O Si Si O O Si O O O O Si O O Hf O Hf O O O O O O O Hf Hf O Hf O O O O O O O O O O O Hf O Hf O O O Hf Hf O Hf O Hf O O O O Hf O O O O O Hf Hf Hf O Hf O Hf O O O O O Hf Hf O Hf Hf Hf O Hf O Hf O Ce Gd O O Ce Ce O O O Gd Gd Ce O O O O Gd O Ce Gd O O O O O Ce O O Gd O O O O", "tags": "100110101110011100010110001110011100100000011001011110001000101100111110121121111111111222122111222222212111222122212121222111112221211222211122111111111111111111111111111111111", "positions_angstrom": [[5.559, 1.405, 12.546], [8.084, 5.656, 6.689], [2.458, 1.23, 7.886], [1.775, 0.941, 11.847], [4.028, 6.156, 10.048], [4.621, 7.228, 5.594], [2.608, 3.203, 9.854], [8.967, 0.831, 7.274], [3.733, 6.97, 12.714], [5.994, 7.797, 10.411], [3.116, 3.467, 11.339], [7.81, 8.662, 6.891], [7.625, 8.585, 8.524], [8.469, 7.064, 10.509], [3.088, 6.355, 11.362], [6.582, 9.153, 9.68], [8.011, 5.58, 8.318], [2.859, 3.557, 5.856], [8.404, 7.239, 6.362], [7.089, 7.015, 11.34], [5.014, 1.647, 7.332], [7.429, 7.79, 12.719], [8.941, 4.866, 13.14], [6.356, 9.006, 6.259], [0.539, 3.223, 8.054], [4.599, 8.04, 8.058], [5.935, 2.447, 11.437], [9.061, 4.578, 10.491], [8.663, 10.034, 13.273], [5.016, 5.669, 6.008], [3.93, 6.607, 8.484], [7.159, 9.88, 11.05], [1.233, 7.398, 9.31], [2.597, 4.892, 11.907], [9.648, 1.973, 6.325], [4.716, 5.544, 7.586], [1.197, 0.948, 10.302], [10.43, 6.488, 9.042], [6.643, 5.344, 5.924], [5.637, 10.237, 8.848], [2.336, 6.854, 8.242], [2.965, 3.714, 7.468], [6.07, 1.26, 8.479], [7.399, 3.028, 11.831], [3.455, 10.166, 16.695], [10.417, 3.417, 6.535], [4.815, 8.59, 6.528], [10.168, 9.868, 12.687], [9.85, 0.458, 8.568], [9.98, 9.671, 11.059], [3.884, 5.186, 16.187], [2.457, 2.339, 12.255], [1.802, 7.206, 10.842], [3.967, 4.629, 5.262], [7.546, 1.38, 7.832], [0.984, 8.976, 9.134], [7.255, 9.45, 12.675], [3.644, 0.997, 6.744], [3.87, 9.921, 6.313], [9.304, 4.615, 6.305], [4.723, 3.601, 11.566], [1.226, 3.705, 5.553], [9.024, 5.896, 9.549], [8.129, 4.458, 11.839], [8.76, 9.914, 6.486], [3.258, 1.998, 5.497], [0.219, 10.267, 9.739], [4.075, 8.909, 17.553], [5.946, 2.117, 9.837], [6.787, 5.475, 11.696], [2.821, 10.248, 11.992], [2.073, 2.758, 8.42], [4.901, 5.248, 21.877], [3.153, 9.157, 23.917], [8.291, 3.776, 20.392], [8.357, 7.779, 22.053], [1.4, 8.043, 24.202], [1.448, 7.794, 22.039], [1.338, 2.497, 21.973], [6.626, 5.006, 19.996], [3.123, 10.202, 20.099], [9.847, 5.065, 19.854], [4.922, 10.491, 21.867], [8.622, 8.747, 18.276], [3.068, 1.179, 21.592], [3.152, 6.334, 21.602], [6.429, 10.266, 19.641], [10.151, 0.13, 25.305], [8.4, 4.228, 25.731], [4.899, 4.227, 25.738], [3.376, 5.133, 19.846], [8.402, 1.422, 25.68], [1.403, 9.482, 25.729], [4.908, 7.797, 22.052], [5.349, 6.608, 17.951], [3.253, 2.492, 20.095], [10.15, 9.158, 23.916], [8.399, 9.48, 25.731], [4.9, 6.67, 25.681], [3.152, 5.377, 25.307], [10.148, 1.38, 23.72], [3.153, 0.127, 25.308], [1.398, 6.671, 25.674], [8.413, 2.516, 22.048], [1.397, 1.423, 25.677], [10.177, 1.192, 21.485], [10.117, 6.278, 21.655], [6.512, 2.5, 16.132], [6.651, 0.128, 25.307], [3.153, 3.908, 23.916], [8.399, 2.792, 24.205], [8.35, 0.025, 21.64], [6.647, 3.908, 23.918], [3.152, 1.381, 23.725], [4.901, 9.478, 25.734], [4.877, 3.778, 20.371], [6.645, 6.631, 23.725], [1.86, 10.478, 16.813], [6.648, 9.159, 23.915], [1.334, 0.007, 21.815], [10.15, 6.63, 23.721], [8.399, 8.043, 24.205], [6.649, 5.376, 25.309], [1.404, 9.015, 20.358], [6.635, 7.836, 20.08], [8.466, 8.989, 20.33], [6.596, 10.195, 16.543], [4.829, 9.094, 20.451], [1.403, 4.229, 25.731], [3.152, 6.631, 23.723], [4.904, 1.421, 25.683], [4.907, 2.523, 22.083], [8.402, 6.669, 25.675], [9.864, 2.939, 17.535], [6.628, 6.393, 21.591], [10.152, 3.906, 23.916], [4.901, 8.04, 24.206], [1.402, 2.792, 24.204], [10.152, 5.377, 25.304], [7.762, 6.538, 16.96], [6.615, 1.112, 21.65], [8.345, 5.231, 21.89], [4.9, 2.79, 24.208], [6.649, 1.382, 23.723], [6.526, 8.357, 17.533], [1.45, 3.847, 19.941], [1.352, 5.586, 18.117], [9.286, 1.133, 17.047], [4.602, 4.854, 14.145], [10.058, 6.536, 17.991], [4.041, 2.977, 14.727], [0.493, 0.779, 12.846], [1.197, 8.352, 18.318], [5.393, 0.952, 14.639], [3.151, 6.787, 18.034], [6.624, 1.468, 17.837], [6.499, 5.257, 14.932], [3.696, 9.903, 15.097], [6.072, 9.663, 13.689], [6.6, 2.409, 20.15], [8.74, 5.989, 14.906], [4.263, 1.057, 17.005], [6.396, 4.843, 17.231], [2.731, 8.825, 13.45], [9.625, 4.57, 16.37], [5.031, 3.458, 18.255], [3.224, 7.709, 20.084], [0.559, 8.76, 13.441], [10.094, 7.659, 20.213], [10.402, 9.72, 17.087], [8.026, 3.453, 18.299], [9.96, 2.479, 19.855], [3.303, 3.068, 16.884], [1.39, 5.289, 21.653], [10.224, 10.208, 19.896], [1.328, 2.93, 17.807], [10.086, 7.65, 16.13]]}, "structure_after_r2SCAN": {"cell_angstrom": [10.5, 10.5, 31.0], "elements": "O Si O Si O O O Si O O Si Si O O Si Si O Si O Si O O O O O O Si O O Si Si O Si O O O O O O O O O Si O Si Si Si Si O O O O O O O O Si Si O O O O Si Si O O Si O O O O Si O O Hf O Hf O O O O O O O Hf Hf O Hf O O O O O O O O O O O Hf O Hf O O O Hf Hf O Hf O Hf O O O O Hf O O O O O Hf Hf Hf O Hf O Hf O O O O O Hf Hf O Hf Hf Hf O Hf O Hf O Ce Gd O O Ce Ce O O O Gd Gd Ce O O O O Gd O Ce Gd O O O O O Ce O O Gd O O O O", "tags": "100110101110011100010110001110011100100000011001011110001000101100111110121121111111111222122111222222212111222122212121222111112221211222211122111111111111111111111111111111111", "positions_angstrom": [[5.562, 1.34, 12.461], [8.084, 5.656, 6.689], [2.458, 1.23, 7.886], [1.682, 0.895, 11.939], [4.011, 6.133, 10.041], [4.621, 7.228, 5.594], [2.582, 3.161, 9.859], [8.967, 0.831, 7.274], [3.682, 6.948, 12.682], [5.954, 7.777, 10.352], [3.02, 3.422, 11.355], [7.81, 8.662, 6.891], [7.625, 8.585, 8.524], [8.449, 7.051, 10.52], [3.048, 6.339, 11.329], [6.557, 9.144, 9.662], [8.011, 5.58, 8.318], [2.859, 3.557, 5.856], [8.404, 7.239, 6.362], [7.031, 7.0, 11.287], [5.014, 1.647, 7.332], [7.311, 7.782, 12.689], [8.869, 4.963, 13.101], [6.356, 9.006, 6.259], [0.539, 3.223, 8.054], [4.599, 8.04, 8.058], [5.906, 2.432, 11.394], [9.034, 4.56, 10.476], [8.518, 9.998, 13.258], [5.016, 5.669, 6.008], [3.93, 6.607, 8.484], [7.053, 9.863, 11.06], [1.225, 7.401, 9.293], [2.544, 4.878, 11.872], [9.648, 1.973, 6.325], [4.716, 5.544, 7.586], [1.203, 0.838, 10.373], [10.43, 6.488, 9.042], [6.643, 5.344, 5.924], [5.637, 10.237, 8.848], [2.336, 6.854, 8.242], [2.965, 3.714, 7.468], [6.07, 1.26, 8.479], [7.339, 3.047, 11.835], [3.093, 10.504, 16.757], [10.417, 3.417, 6.535], [4.815, 8.59, 6.528], [10.008, 9.79, 12.629], [9.85, 0.458, 8.568], [9.834, 9.678, 11.0], [3.573, 5.34, 15.76], [2.255, 2.358, 12.258], [1.775, 7.205, 10.83], [3.967, 4.629, 5.262], [7.546, 1.38, 7.832], [0.984, 8.976, 9.134], [7.077, 9.46, 12.682], [3.644, 0.997, 6.744], [3.87, 9.921, 6.313], [9.304, 4.615, 6.305], [4.635, 3.522, 11.566], [1.226, 3.705, 5.553], [9.022, 5.892, 9.55], [8.084, 4.471, 11.819], [8.76, 9.914, 6.486], [3.258, 1.998, 5.497], [0.182, 10.243, 9.738], [3.781, 9.484, 17.868], [5.936, 2.16, 9.798], [6.723, 5.458, 11.61], [2.806, 10.298, 12.261], [2.073, 2.758, 8.42], [4.404, 5.737, 21.562], [2.62, 9.655, 23.573], [7.778, 4.281, 20.101], [7.786, 8.29, 21.715], [0.868, 8.541, 23.858], [0.883, 8.288, 21.75], [0.82, 2.996, 21.642], [6.113, 5.507, 19.667], [2.546, 10.701, 19.828], [9.334, 5.556, 19.55], [4.388, 11.004, 21.49], [8.136, 9.28, 18.002], [2.55, 1.668, 21.277], [2.656, 6.812, 21.327], [6.045, 10.795, 19.472], [9.619, 0.628, 24.961], [7.867, 4.726, 25.387], [4.366, 4.725, 25.394], [2.926, 5.637, 19.536], [7.87, 1.92, 25.336], [0.87, 9.98, 25.385], [4.401, 8.301, 21.692], [4.826, 7.043, 17.376], [2.776, 2.972, 19.773], [9.618, 9.656, 23.572], [7.867, 9.978, 25.387], [4.368, 7.168, 25.337], [2.62, 5.875, 24.963], [9.615, 1.878, 23.376], [2.62, 0.625, 24.964], [0.865, 7.17, 25.33], [7.911, 3.029, 21.727], [0.864, 1.921, 25.334], [9.654, 1.694, 21.188], [9.598, 6.776, 21.341], [6.015, 2.96, 15.833], [6.118, 0.626, 24.963], [2.621, 4.406, 23.572], [7.866, 3.29, 23.861], [7.867, 0.536, 21.374], [6.114, 4.407, 23.574], [2.62, 1.879, 23.381], [4.369, 9.977, 25.39], [4.398, 4.248, 20.068], [6.113, 7.129, 23.381], [1.538, 10.966, 16.727], [6.116, 9.657, 23.571], [0.791, 0.511, 21.53], [9.618, 7.128, 23.377], [7.867, 8.541, 23.861], [6.117, 5.875, 24.965], [0.861, 9.513, 20.122], [6.098, 8.313, 19.685], [7.919, 9.52, 20.049], [6.249, 10.659, 16.304], [4.29, 9.608, 20.065], [0.871, 4.728, 25.387], [2.619, 7.129, 23.38], [4.372, 1.92, 25.339], [4.39, 3.016, 21.759], [7.869, 7.167, 25.331], [9.406, 3.416, 17.291], [6.1, 6.906, 21.25], [9.619, 4.404, 23.572], [4.368, 8.539, 23.862], [0.87, 3.29, 23.86], [9.619, 5.876, 24.96], [7.383, 6.993, 16.754], [6.1, 1.582, 21.327], [7.816, 5.748, 21.56], [4.367, 3.289, 23.864], [6.117, 1.881, 23.379], [6.128, 8.747, 17.201], [0.958, 4.323, 19.638], [0.892, 6.006, 17.834], [8.822, 1.641, 16.74], [4.482, 4.817, 13.934], [9.58, 7.028, 17.748], [3.664, 3.019, 14.475], [0.37, 0.67, 12.889], [0.72, 8.808, 18.075], [5.01, 0.999, 14.52], [2.662, 7.246, 17.882], [6.227, 1.941, 17.6], [6.279, 5.591, 14.724], [3.417, 9.8, 15.297], [5.894, 9.604, 13.723], [6.114, 2.924, 19.871], [8.397, 6.44, 14.602], [3.954, 1.39, 16.83], [5.973, 5.258, 16.947], [2.539, 8.681, 13.546], [9.228, 5.115, 16.204], [4.586, 3.854, 17.979], [2.644, 8.204, 19.869], [0.363, 8.589, 13.279], [9.557, 8.166, 19.92], [9.959, 10.23, 16.896], [7.536, 3.914, 18.003], [9.425, 2.969, 19.534], [2.842, 3.341, 16.613], [0.887, 5.82, 21.319], [9.698, 10.712, 19.603], [0.839, 3.29, 17.524], [9.652, 8.262, 15.912]]}, "run_times": ["melt and quench of 2 cells with the learned potential PET-MAD, 64 runs (177 atoms): 2,506 to 5,642 s each on 4 vCPUs (AMD EPYC, Intel Xeon).", "r²SCAN relaxation in VASP, 128 runs (177 atoms): 2,319 to 20,330 s each on 16 vCPUs (AMD EPYC, Intel Xeon).", "HSE06 single point in VASP, 4 runs (177 atoms): 1,984 to 5,320 s each on 16 vCPUs (AMD EPYC)."]}